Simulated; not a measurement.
{"formula": "CuNi(CN)4", "space_group": "Cmcm", "property": "Bader charges", "method": {"name": "r²SCAN+rVV10, with Bader's analysis of the density", "program": "our DFT code", "known_error": "In our tests on over 100 crystals, our DFT code's and VASP's mean charges of an element differed by 0.01 e in the median, and by about 0.3 e at most, in perchlorates, where our DFT code's match a calculation with all the electrons."}, "notes": ["A Bader charge is not an oxidation state: in a salt it's usually smaller, and in an alloy it also counts how the atoms share the space.", "Our own script averages the atoms' charges, and gives any maximum of the density on a bond between two like atoms of a non-metal or metalloid to those atoms.", "The remaining notes are on the crystal's structure and ground state.", "Without a U, the gap in r²SCAN+rVV10 of a compound with moments on an open d shell can be several times too narrow.", "r²SCAN+rVV10 can choose the wrong magnetic order, or give one to a crystal that really has none."], "structure": {"cell": {"a": 9.813, "b": 9.863, "c": 5.981}, "sites": [["Cu", "4c", 0, 0.1126, 0.25], ["Ni", "4c", 0, 0.612, 0.25], ["C", "4c", 0, 0.4266, 0.25], ["C", "4c", 0, 0.7977, 0.25], ["C", "8g", 0.1867, 0.6124, 0.25], ["N", "4c", 0, 0.3091, 0.25], ["N", "4c", 0, 0.9154, 0.25], ["N", "8g", 0.1954, 0.1127, 0.25]], "relaxed_in": "r²SCAN+rVV10", "starting_structure": "a calculated one from the Materials Cloud three-dimensional crystals database, as copied in the data set Massive Atomic Diversity"}, "values": {"mean_charges_e": {"Cu": 1.27, "Ni": 0.82, "C": 0.91, "N": -1.43}, "mean_basin_volumes_Å3": {"Cu": 10.6, "Ni": 10.9, "C": 10.8, "N": 19.1}}, "ground_state": {"method": "r²SCAN+rVV10", "program": "our DFT code", "energy_above_hull_meV_per_atom": 406, "magnetic_order": "antiferromagnetic"}, "notes_on_the_results": {"notes": ["The basins leave out 2% of the cell, where the density is under 0.001 electrons per bohr³."]}, "run_times": {"this_property": ["Our DFT code, r²SCAN+rVV10 single point with Bader charges (40 atoms, 64 k-points, spin-polarised): 86 s on 16 vCPUs (AMD EPYC)."]}}